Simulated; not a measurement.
{"formula": "Zr2PdGa", "space_group": "P4/mmm", "property": "electric field gradients and quadrupole couplings", "method": {"name": "r²SCAN", "program": "our DFT code", "known_error": "In our tests on 74 crystals, 83 quadrupole couplings of various elements lay typically 10% from the measured ones, and within 25% four times in five, though small ones can be far off."}, "notes": ["The gradients are for atoms at rest. Vzz is the tensor's principal value of largest size. A coupling is the size of eQVzz/h, for the isotope's tabulated quadrupole moment Q (Stone, IAEA, INDC(NDS)-0833, 2021).", "The gradient at Pd is what is left of large parts that cancel. In our repeats of gradients over 0.3 × 10²¹ V/m² that passed our other checks, our DFT code's and VASP's sizes differed by over a quarter at 3 of 36 sites of Pd and 12 of 55 of Pt."], "caution": "Some of these results are doubtful; see the notes after them.", "values": {"sites": {"Zr": {"Vzz_1e21_V_per_m2": -0.54, "asymmetry": 0.64, "isotope": "91Zr", "quadrupole_coupling_size_MHz": 2.28, "highest_NQR_line_MHz": 0.641}, "Pd": {"Vzz_1e21_V_per_m2": 4.1, "asymmetry": 0.0, "isotope": "105Pd", "quadrupole_coupling_size_MHz": 65.4, "highest_NQR_line_MHz": 19.6}, "Ga": {"Vzz_1e21_V_per_m2": -6.57, "asymmetry": 0.0, "Vzz_axis": "along c", "isotope": "69Ga", "quadrupole_coupling_size_MHz": 27.2, "highest_NQR_line_MHz": 13.6}}}, "structure": {"cell": {"a": 4.32, "c": 3.947}, "sites": [["Zr", "2e", 0, 0.5, 0.5], ["Pd", "1a", 0, 0, 0], ["Ga", "1c", 0.5, 0.5, 0]], "relaxed_in": "r²SCAN", "starting_structure": "a calculated one from the Alexandria database"}, "ground_state": {"method": "r²SCAN", "program": "our DFT code", "energy_above_hull_meV_per_atom": 119, "magnetic_order": "none"}, "notes_on_the_results": {"notes": ["By Löwdin's projections, Ga's p orbital along the axis of Vzz holds 0.90 electrons, and the two across it 0.85 each on average. These counts move charge from anions to cations, so they compare only between sites with like neighbours, and to about 0.03 electron. In our tests an imbalance of under 0.2 electron followed the gradient poorly.", "At Zr and Pd, a coarser mesh of k-points may change the gradient by up to a quarter, or by 0.04 × 10²¹ V/m² where it is small."]}, "run_times": {"this_property": ["Our DFT code, r²SCAN single point with electric field gradients (4 atoms, 13,718 k-points): 31 s on 16 vCPUs (Intel Xeon).", "Our DFT code, r²SCAN single point with electric field gradients (4 atoms, 5,324 k-points): 26 s on 4 vCPUs (Intel Xeon).", "Our DFT code, r²SCAN single point (4 atoms, 2,816 k-points): 19 s on 4 vCPUs (Intel Xeon).", "Together these used 11 vCPU-minutes."]}}